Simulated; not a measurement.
{"formula": "SrPdSn2", "space_group": "R-3m", "property": "electric field gradients and quadrupole couplings", "method": {"name": "r²SCAN", "program": "our DFT code", "known_error": "In our tests on 74 crystals, 83 quadrupole couplings of various elements lay typically 10% from the measured ones, and within 25% four times in five, though small ones can be far off."}, "notes": ["The gradients are for atoms at rest. Vzz is the tensor's principal value of largest size. A coupling is the size of eQVzz/h, for the isotope's tabulated quadrupole moment Q (Stone, IAEA, INDC(NDS)-0833, 2021).", "Spin–orbit coupling is left out, which can move the gradients at and beside Sn. In our tests it moved some heavy elements' by next to nothing, and Bi's in Bi₂Se₃ by over half.", "The gradient at Pd is what is left of large parts that cancel. In our repeats of gradients over 0.3 × 10²¹ V/m² that passed our other checks, our DFT code's and VASP's sizes differed by over a quarter at 3 of 36 sites of Pd and 12 of 55 of Pt."], "caution": "Some of these results are doubtful; see the notes after them.", "structure": {"cell": {"a": 4.524, "c": 18.022}, "sites": [["Sr", "3a", 0, 0, 0], ["Pd", "3b", 0, 0, 0.5], ["Sn", "6c", 0, 0, 0.2152]], "relaxed_in": "r²SCAN", "starting_structure": "a calculated one from the Alexandria database"}, "values": {"sites": {"Sr": {"Vzz_1e21_V_per_m2": 1.38, "asymmetry": 0.0, "isotope": "87Sr", "quadrupole_coupling_size_MHz": 10.2, "highest_NQR_line_MHz": 1.7}, "Pd": {"Vzz_1e21_V_per_m2": 3.08, "asymmetry": 0.0, "Vzz_axis": "along c", "isotope": "105Pd", "quadrupole_coupling_size_MHz": 49.1, "highest_NQR_line_MHz": 14.7}, "Sn": {"Vzz_1e21_V_per_m2": -0.57, "asymmetry": 0.0}}}, "ground_state": {"method": "r²SCAN", "program": "our DFT code", "energy_above_hull_meV_per_atom": 22, "magnetic_order": "none"}, "notes_on_the_results": {"notes": ["By Löwdin's projections, Pd's d orbitals hold 9.36 electrons, and dxy + dx²−y² − (dxz + dyz)/2 − dz² is −0.15, with z along the axis of Vzz. These counts move charge from anions to cations, so they compare only between sites with like neighbours, and to about 0.03 electron. A positive imbalance makes Vzz more positive, but uneven p orbitals, which aren't counted, often outweigh it.", "At Sr and Sn, a coarser mesh of k-points may change the gradient by up to a quarter, or by 0.04 × 10²¹ V/m² where it is small.", "The remaining notes are on the crystal's structure and ground state.", "The crystal lies 22 meV per atom above another structure of this formula, one built by analogy with a form of SrNiSn₂, in space group Cmcm."]}, "run_times": {"this_property": ["Our DFT code, r²SCAN single point with electric field gradients, 2 runs (4 atoms): 7 s (5,324 k-points) and 14 s (10,976 k-points) on 16 vCPUs (AMD EPYC).", "Our DFT code, r²SCAN single point (4 atoms, 2,646 k-points): 22 s on 4 vCPUs (AMD EPYC).", "Together these used 7.1 vCPU-minutes."]}}